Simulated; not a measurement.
{"material": "A free film of anatase (I4₁/amd) TiO2 with (001) faces, 6 layers of cations thick, in a 2×2 cell, at its crystal's own lattice, with 1 × (NH3 taken up) on each face of the cell", "series": ["A free film of anatase (I4₁/amd) TiO2 with (001) faces, 6 layers of cations thick, in a 2×2 cell, at its crystal's own lattice, with both faces ended alike. What changes is the ending.", "A free film of anatase (I4₁/amd) TiO2 with (001) faces, 6 layers of cations thick, in a 2×2 cell, at its crystal's own lattice, with n × (NH3 taken up) on each face of the cell. What changes is the number n."], "method": "Plane-wave PAW DFT in VASP 6.6.1, with static nuclei and a 600 eV cutoff, on a neutral periodic film of Ti24O48H6N2 with 14 Å of vacuum and a dipole correction. It was cut from the crystal's r²SCAN+rVV10 structure (indexed on a cell of 3.775, 3.775 and 9.530 Å at 90.0°, 90.0° and 90.0°), with a face of 7.549 × 7.549 Å at 90.0°. Energies are on a 1×2 k-mesh that is shifted off Γ. Levels are on a 2×2 one with Γ, which can miss a band's edge, and so are HSE06's energies, as differences from r²SCAN+rVV10's. One-shot HSE06 is HSE06's energy and levels on r²SCAN+rVV10's orbitals, without self-consistency. There is no vibrational energy, substrate or electrode. The learned potential PET-MAD, with an electrostatic term of ours, relaxed 483 arrangements of a face on 1 cut of the crystal, with the inside held, and then 48 whole films. With its steps, r²SCAN+rVV10 relaxed 3 structures, and this is the lowest that keeps the phase. The others ended +0.02 and +0.08 eV from it. No larger cell was searched, and no other phase unless the film fell into it. Its cations were cut only as they can be in the face's smallest cell. Every atom was free, with no symmetry. The other functionals' values are single points on that structure and on its crystal's. By our own marks, a film keeps its phase if at most a twentieth of its middle layers' bonds break, as few are new, and as vectors they lie within 0.35 Å of the crystal's on average. A bond that moves by over 1.2 Å counts as broken.", "known_errors": ["r²SCAN+rVV10's adsorption energies of water, with no vibrations, against 10 heats measured on oxides' powders: 39% off on average (our mark is 25%), and 10 are too large in size; the changes between them are 59% off (mark 50%), and 26 of 33 go the right way. This missed our marks.", "r²SCAN+rVV10's adsorption energies of water and ammonia, with no vibrations, against 6 from thermal desorption off single faces of TiO2 and MgO: 24% off on average (our mark is 25%), and 5 are too large in size; the changes between them are 40% off (mark 50%), and 6 of 6 go the right way. This met our marks.", "r²SCAN+rVV10's surface energies with water, against 7 measured on powders: 62% off on average (our mark is 25%), and 0 are too large in size; the changes between them are 92% off (mark 50%), and 13 of 17 go the right way. This missed our marks.", "The crystals' ionisation energies in HSE06, one-shot or self-consistent, against 9 from photoemission on oxides and GaN: 7% off on average (our mark is 10%), and 3 are too large in size; the changes between them are 71% off (mark 50%), and 24 of 27 go the right way. This missed our marks.", "A search with twice the effort, from another seed, found a lower form, by over 0.02 J/m², in 3 of 34 films with an ending or moved ions that keep their phase. The largest gain was 0.09 J/m², or 8% of their mean surface energy.", "The records give the forms so found, but a film with no such start may have missed as much.", "With hydrogen on the faces, the levels depend on which of several nearly tied arrangements is lowest. In 33 of our first 94 watered films with several forms, those within 0.1 eV of each other differed by over 0.5 eV in the vacuum's step, and by up to 1.9 eV, or 30% of an ionisation energy.", "In PBEsol, Quantum ESPRESSO's energies for each area differ from VASP's by 1.1% on average, in 82 of our bare films.", "On average over the 83 of our bare TiO2 films that had both, one-shot HSE06 differs from self-consistent HSE06 by 1.2% in the energy for each area, -0.04 eV (-0.4%) in the ionisation energy and +0.40 eV (+10.1%) in the gap.", "All these functionals put the anatase, brookite and α-PbO₂-type crystals under rutile, but calorimetry has the first two 27 and 7 meV per cation over it (Ranade et al., 2002), so comparisons of TiO2's phases are biased against rutile."], "thickness_at_the_crystal's_density_nm": 1.43, "r²SCAN+rVV10_phase": "Of the 72 bonds that its middle has as cut, it has broken 0, and it has made 0 new. As vectors they lie 0.04 Å from the crystal's. The coordination there is 6.0. So it keeps its phase.", "energies": {"about": "The film's energy over that of its crystal and the gases, for the area of its two faces, so it's their mean. The cell takes up 2 NH3, as free molecules at 0 K.", "surface_energy_J_per_m2": {"r²SCAN+rVV10": 1.029, "r²SCAN": 0.874, "PBEsol": 0.761, "LDA": 0.891, "one-shot HSE06": 0.769, "spread_as_percent_of_the_main_value": 26}, "the_compound's_usual_phase": "rutile (P4₂/mnm)", "the_film's_energy_over_that_phase's_crystal_and_the_gases_meV_per_cation": {"r²SCAN+rVV10": 300.6, "r²SCAN": 216.6, "PBEsol": 162.2, "LDA": 228.3, "one-shot HSE06": 137.3}, "its_own_crystal's_part_of_that_meV_per_cation": {"r²SCAN+rVV10": -4.3, "r²SCAN": -42.5, "PBEsol": -63.4, "LDA": -35.8, "one-shot HSE06": -90.5}, "coverage": "1.75 × (NH3 taken up) per nm²", "energy_of_the_change_from_the_bare_film_eV": {"for": "each (NH3 taken up)", "r²SCAN+rVV10": -1.176, "r²SCAN": -1.079, "PBEsol": -1.205, "LDA": -1.554, "one-shot HSE06": -1.124, "methods_agree_on_the_sign": "yes"}}, "r²SCAN+rVV10_stress": {"about": "The film's stress beyond its crystal's, as the mean of its two faces. It's positive where a face would shrink, and x is along the cell's first axis.", "surface_stress_N_per_m": {"xx": -0.14, "yy": 1.18, "xy": 0.0}}, "levels_eV": {"the_top's_vacuum_over_the_bottom's": {"r²SCAN+rVV10": 0.0, "r²SCAN": 0.0, "PBEsol": 0.0, "LDA": 0.0}, "about_the_edges": "Against the vacuum beside each face. The film's own edges are its last filled and first empty levels, wherever in the film they lie. The crystal's edges are those of the bulk, placed by the mean potential at the middle layers' cations, so they leave out surface states and confinement.", "the_film's_own_edges": {"r²SCAN+rVV10": {"top": {"ionisation_energy": 7.5, "electron_affinity": 5.48}, "bottom": {"ionisation_energy": 7.5, "electron_affinity": 5.48}, "gap": 2.02}, "one-shot HSE06": {"top": {"ionisation_energy": 8.24, "electron_affinity": 4.66}, "bottom": {"ionisation_energy": 8.24, "electron_affinity": 4.66}, "gap": 3.58}}, "the_crystal's_edges": {"r²SCAN+rVV10": {"top": {"ionisation_energy": 8.1, "electron_affinity": 5.56}, "bottom": {"ionisation_energy": 8.1, "electron_affinity": 5.55}, "gap": 2.55}, "one-shot HSE06": {"top": {"ionisation_energy": 8.8, "electron_affinity": 4.74}, "bottom": {"ionisation_energy": 8.8, "electron_affinity": 4.74}, "gap": 4.06}}, "change_in_the_crystal's_ionisation_energy_from_the_bare_film_as_the_faces'_mean": {"r²SCAN+rVV10": 0.88, "one-shot HSE06": 0.89, "methods_agree_on_the_sign": "yes"}}, "r²SCAN+rVV10_structure": {"about": "Coordinations are Hoppe's effective ones, with their weighted bond lengths. An anion's charge is Bader's, with its hydrogens'. A face's anions are those down to 1.2 Å under its outer layer of cations.", "space_group_within_0.05_A": "P-1", "its_cut_leaves_two_like_faces": true, "the_crystal": {"coordination": 6.0, "bond_A": 1.945, "bader_charge_e": 2.36, "anions": ["16 O on 3 cations at 1.95 Å, -1.18 e"]}, "layers_of_cations_from_the_top": {"coordination": [4.2, 5.9, 6.0, 6.0, 5.9, 4.2], "bond_A": [1.866, 1.942, 1.946, 1.946, 1.942, 1.866], "bader_charge_e": [2.26, 2.36, 2.36, 2.36, 2.36, 2.26]}, "spacings_between_them_A": [2.371, 2.385, 2.386, 2.386, 2.371], "their_changes_from_the_crystal's_percent": [-0.5, 0.1, 0.1, 0.1, -0.5], "each_face's_anions_and_any_foreign_ones_inside": {"top": ["1 NH2 on 2 cations at 2.22 Å, -0.54 e", "1 O on 1 cation at 1.67 Å, -1.01 e", "2 O on 2 cations at 1.81 Å, -1.10 e", "4 O on 3 cations at 1.96 Å, -1.21 e", "1 OH on 1 cation at 1.75 Å, -0.46 e"], "bottom": ["1 NH2 on 2 cations at 2.22 Å, -0.54 e", "1 O on 1 cation at 1.67 Å, -1.01 e", "2 O on 2 cations at 1.81 Å, -1.10 e", "4 O on 3 cations at 1.96 Å, -1.21 e", "1 OH on 1 cation at 1.75 Å, -0.46 e"]}, "cell_A": [[7.549, 0.0, 0.0], [0.0, 7.549, 0.0], [0.0, 0.0, 29.5]], "fractional_positions": {"H": "0.7498 0.7823 0.7622; 0.1411 0.7449 0.7489; 0.3591 0.7448 0.7488; 0.8907 0.2553 0.2511; 0.1087 0.2553 0.2511; 0.5000 0.2177 0.2378", "O": "0.7498 0.9188 0.7594; 0.7497 0.5970 0.7537; 0.7502 0.2471 0.7207; 0.2497 0.2469 0.7163; 0.0007 0.9838 0.6887; 0.4990 0.9843 0.6887; 0.4976 0.5086 0.6877; 0.0021 0.5092 0.6877; 0.7498 0.9912 0.6353; 0.2499 0.0133 0.6348; 0.2498 0.4869 0.6340; 0.7498 0.5144 0.6337; 0.9900 0.2500 0.6083; 0.5096 0.2499 0.6081; 0.4891 0.7507 0.6073; 0.0106 0.7507 0.6071; 0.9980 0.9998 0.5543; 0.5018 0.9998 0.5542; 0.4999 0.5006 0.5538; 0.9999 0.5007 0.5538; 0.2499 0.2489 0.5276; 0.7499 0.2505 0.5270; 0.7501 0.7502 0.5266; 0.2497 0.7517 0.5260; 0.0001 0.2485 0.4740; 0.4997 0.2503 0.4735; 0.4999 0.7498 0.4730; 0.9999 0.7516 0.4724; 0.2498 0.4997 0.4462; 0.7499 0.4997 0.4462; 0.7478 0.0005 0.4458; 0.2520 0.0005 0.4457; 0.2392 0.2496 0.3929; 0.7606 0.2496 0.3927; 0.7402 0.7504 0.3919; 0.2596 0.7504 0.3917; 0.4999 0.4861 0.3663; 0.9999 0.5133 0.3660; 0.9999 0.9871 0.3652; 0.4999 0.0091 0.3647; 0.2476 0.4909 0.3123; 0.7522 0.4916 0.3123; 0.2491 0.0164 0.3113; 0.7507 0.0158 0.3113; 0.0001 0.7533 0.2837; 0.4995 0.7530 0.2793; 0.5001 0.4029 0.2463; 0.5000 0.0812 0.2405", "N": "0.2501 0.7456 0.7282; 0.9997 0.2545 0.2718", "Ti": "0.7499 0.0226 0.7066; 0.7499 0.4802 0.7058; 0.2499 0.0145 0.6975; 0.2499 0.4797 0.6968; 0.9923 0.9979 0.6215; 0.5073 0.9981 0.6214; 0.9924 0.5025 0.6212; 0.5072 0.5023 0.6211; 0.9997 0.2502 0.5412; 0.5003 0.2502 0.5409; 0.4990 0.7502 0.5398; 0.0008 0.7504 0.5398; 0.2490 0.2500 0.4603; 0.7508 0.2501 0.4602; 0.7496 0.7501 0.4591; 0.2502 0.7502 0.4588; 0.7425 0.4981 0.3789; 0.2573 0.4978 0.3788; 0.7425 0.0023 0.3786; 0.2574 0.0025 0.3785; 0.9999 0.5204 0.3032; 0.9999 0.9857 0.3025; 0.4999 0.5199 0.2942; 0.4999 0.9775 0.2934"}}, "run_times": ["a crystal's r²SCAN+rVV10 relaxation in VASP, with steps from PET-MAD, 2 runs (6 atoms): 218 to 370 s each on 8 vCPUs (AMD EPYC, Intel Xeon).", "a search of the faces with the learned potential PET-MAD, 5 runs (18 to 80 atoms): 114 to 547 s each on 16 vCPUs (AMD EPYC, Intel Xeon).", "a film's r²SCAN+rVV10 relaxation in VASP, with steps from PET-MAD (18 atoms): 314 s on 8 vCPUs (AMD EPYC).", "a film's r²SCAN+rVV10 relaxation in VASP, with steps from PET-MAD, 3 runs (80 atoms): 879 to 1,157 s each on 32 vCPUs (AMD EPYC, Intel Xeon).", "relaxations with the learned potential PET-MAD (80 atoms): 31 s on 8 vCPUs (Intel Xeon).", "a film's single points in VASP, in r²SCAN+rVV10, r²SCAN, PBEsol and the LDA, with Bader's charges by critic2 (80 atoms): 2,022 s on 32 vCPUs (AMD EPYC).", "a film's one-shot HSE06 single point in VASP, after one in r²SCAN+rVV10 (80 atoms): 2,685 s on 32 vCPUs (AMD EPYC).", "a crystal's single points in VASP, in r²SCAN+rVV10, r²SCAN, PBEsol and the LDA, with Bader's charges by critic2, 4 runs (6 to 24 atoms): 78 to 479 s each on 8 vCPUs (AMD EPYC).", "a crystal's one-shot HSE06 single point in VASP, after one in r²SCAN+rVV10 (24 atoms): 343 s on 16 vCPUs (AMD EPYC).", "a crystal's one-shot HSE06 single point in VASP, after one in r²SCAN+rVV10, 3 runs (6 atoms): 133 to 351 s each on 8 vCPUs (AMD EPYC).", "a film's single points in VASP, in r²SCAN+rVV10, r²SCAN, PBEsol and the LDA, with Bader's charges by critic2 (18 atoms): 399 s on 8 vCPUs (AMD EPYC).", "a film's one-shot HSE06 single point in VASP, after one in r²SCAN+rVV10 (18 atoms): 326 s on 16 vCPUs (AMD EPYC).", "a film's HSE06 single point in VASP, after one in r²SCAN+rVV10 (18 atoms): 4,119 s on 32 vCPUs (AMD EPYC).", "a crystal's HSE06 single point in VASP, after one in r²SCAN+rVV10 (6 atoms): 1,873 s on 16 vCPUs (AMD EPYC).", "a molecule's r²SCAN+rVV10 relaxation in VASP, and its single points in the other functionals (4 atoms): 344 s on 16 vCPUs (Intel Xeon)."]}